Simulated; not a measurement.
{"formula": "Mg4Pd15Sb", "space_group": "P4/mmm", "property": "optical response and colour of a metal", "method": {"name": "r²SCAN", "program": "dft", "known_error": "In our tests on 21 metals, its reflectance near 633 nm missed the measured one by 4 percentage points in the median, but by 19 to 28 in copper, TiN and AuAl₂, and in an earlier test by 38 in VN."}, "notes": ["The spectrum is that of independent particles, without local fields or spin–orbit coupling. The free electrons' damping isn't calculated, but taken as 0.1 eV. The transitions between bands are smeared by 0.1 eV, and their lifetimes, which would smooth peaks and dips, are left out.", "A reflectance is a flat surface's at normal incidence, and the colour is that of its mirror reflection in daylight. They and ε are means over polarisations. The film is free-standing and has that mean ε, and the sunlight is AM1.5G. The sphere is far smaller than the wavelength, and a value for a range is a mean over photon energy.", "The lowest plasmon is taken as the first energy at which ε₁ rises through zero with an ε₂ under 2, or under 5 if that zero is sharp."], "values": {"unscreened_plasma_energy_of_free_electrons_eV": 3.95, "least_unscreened_plasma_energy_over_polarisations_eV": 3.67, "polarisation_of_plasmon_and_onset": "across c", "lowest_plasmon_eV": null, "interband_onset_eV": null, "reflectance_percent": {"450 nm": 61, "550 nm": 60, "633 nm": 61, "650 nm": 61}, "permittivity_at_633_nm": {"ε1": -6.1, "ε2": 21}, "interband_ε2": {"0.5 eV": 109, "0.75 eV": 55, "1 eV": 38, "1.25 eV": 28, "1.5 eV": 23, "2 eV": 20, "3 eV": 11, "5 eV": 5.1}, "plasmonic_quality_−ε1/ε2_at_633_nm": 0.29, "colour_CIELAB": {"L*": 82, "a*": 1, "b*": -1, "C*": 1}, "sunlight_absorbed_by_an_opaque_piece_percent": 34, "daylight_through_a_10_nm_film_percent": 22, "width_of_hyperbolic_range_eV": 0.0, "absorption_of_a_small_sphere_in_water_um2_per_um3": {"400 to 700 nm": 16, "700 to 1350 nm": 5.0}, "mean_interband_ε2_from_800_to_2500_nm": 44}, "structure": {"cell": {"a": 3.96, "c": 19.64}, "sites": [["Mg", "2g", 0, 0, 0.2034], ["Mg", "2g", 0, 0, 0.4006], ["Pd", "1c", 0.5, 0.5, 0], ["Pd", "2e", 0, 0.5, 0.5], ["Pd", "2h", 0.5, 0.5, 0.2028], ["Pd", "2h", 0.5, 0.5, 0.4015], ["Pd", "4i", 0, 0.5, 0.1025], ["Pd", "4i", 0, 0.5, 0.3024], ["Sb", "1a", 0, 0, 0]], "relaxed_in": "r²SCAN", "starting_structure": "a calculated one from the Alexandria database"}, "ground_state": {"method": "r²SCAN", "program": "dft", "energy_above_hull_meV_per_atom": 11, "magnetic_order": "none"}, "notes_on_the_results": {"notes": ["The free electrons' plasma energy is 3.95 eV (4.1 across c and 3.7 along c). The plasmon is given for light polarised across c, where the crystal conducts best. That polarisation's ε₁ first rises through zero at 7.13 eV, but with an ε₂ of 2.7 that is too damped to count as a plasmon. With such a loss a zero counts only if its width is under a fifth of its energy, and this one's width is 4.48 eV. That polarisation has no plasmon up to 24 eV.", "For light polarised across c, the ε₂ of the transitions between bands is already over 1 at 0.3 eV, the lowest energy that is looked at, so no onset is given.", "The absorption of a small sphere of it in water has no strong, clear peak between 0.5 and 5 eV, but rises to 98 μm² per μm³ by 5 eV. The sphere's plasmon needs ε₁ near −3.5 and a small ε₂.", "From 7.14 eV to 7.30 eV, ε₁ is negative for one polarisation and positive for another. But to count as hyperbolic it has to be larger in size than ε₂ in both, and no such range is 0.05 eV wide. Within that stretch it comes nearest at 7.24 eV, where ε is 0.09 + 2.7i across c and −0.10 + 2.5i along c."]}, "run_times": {"this_property": ["r²SCAN single point with independent-particle optics (20 atoms, 256 k-points, 128-point k-mesh for the optics, 334 bands, k·p interpolation between the k-points): 9.9 min on 4 vCPUs (Intel Xeon)."]}}